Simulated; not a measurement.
{"formula": "YbRu2O6", "space_group": "P-31m", "property": "electric field gradients and quadrupole couplings", "method": {"name": "r²SCAN", "program": "dft", "known_error": "In our tests on 74 crystals, none a known magnet or with a U, 83 quadrupole couplings lay typically 10% from the measured ones, but small ones can be far off, and in four salts with nearly degenerate d orbitals Fe's Mössbauer splittings were mostly 1.6 to 3 times too large."}, "notes": ["The gradients are for atoms at rest. Vzz is the tensor's principal value of largest size. A coupling is the size of eQVzz/h, for the isotope's tabulated quadrupole moment Q (Stone, IAEA, INDC(NDS)-0833, 2021).", "Spin–orbit coupling is left out, which can move the gradients at and beside Yb. In our tests it moved some heavy elements' by next to nothing, and Bi's in Bi₂Se₃ by over half.", "The remaining notes are on the crystal's structure and ground state.", "r²SCAN binds trivalent Yb too weakly, by about 0.6 eV for each Yb atom beyond its usual error, and divalent YbCl₂ by 0.4, in our tests against measurement. It also puts Yb's filled 4f levels too high, which narrows the gap of a compound of divalent Yb or closes it.", "Beside the open 4f shell of trivalent Ce, Eu or Yb, the gap in r²SCAN usually opens at the 4f levels, and was 4 to 8 times too narrow in our tests on five oxides.", "The magnetic orders were compared without spin–orbit coupling, which is strong on Ru, and can change which is lowest.", "r²SCAN can choose the wrong magnetic order, or give one to a crystal that really has none."], "caution": "The crystal's structure or ground state is in some doubt; see the notes after the results.", "structure": {"cell": {"a": 5.081, "c": 4.868}, "sites": [["Yb", "1a", 0, 0, 0], ["Ru", "2d", "1/3", "2/3", 0.5], ["O", "6k", 0.3546, 0, 0.2777]], "relaxed_in": "r²SCAN", "starting_structure": "a guess, made by putting other elements into another crystal's structure, and relaxing or resizing it with learned potentials"}, "values": {"sites": {"Yb": {"Vzz_1e21_V_per_m2": null}, "Ru": {"Vzz_1e21_V_per_m2": -3.01, "asymmetry": 0.27, "isotope": "101Ru", "quadrupole_coupling_size_MHz": 33.5, "highest_NQR_line_MHz": 9.9}, "O": {"Vzz_1e21_V_per_m2": -6.11, "asymmetry": 0.38, "isotope": "17O", "quadrupole_coupling_size_MHz": 3.78, "highest_NQR_line_MHz": 1.11}}}, "ground_state": {"method": "r²SCAN", "program": "dft", "energy_above_hull_meV_per_atom": 9, "magnetic_order": "antiferromagnetic", "kind_of_order_is_decided_in_this_method": false}, "notes_on_the_results": {"notes": ["In 10²¹ V/m², Vzz comes out as −6.67 (asymmetry 0.51) at Yb. That isn't given as a value, since the f shell may be partly filled, and this calculation can't be relied on for which of its orbitals are filled.", "By Löwdin's projections, O's p orbital along the axis of Vzz holds 1.71 electrons, and the two across it 1.58 each on average. These counts move charge from anions to cations, so they compare only between sites with like neighbours, and to about 0.03 electron. In our tests an imbalance of under 0.2 electron followed the gradient poorly.", "The gradients are those of the magnetic state, whose order, uneven filling of the orbitals or slight distortion can give a site a gradient or an asymmetry that the structure's symmetry forbids. Where it makes a site's atoms differ, the largest is given. Vzz runs from −6.11 to −4.83 at O. An NQR line leaves out the hyperfine field of that order, which would split it.", "The remaining notes are on the crystal's structure and ground state.", "The magnetic order is undecided, since the states that were compared may fill their orbitals differently.", "An earlier run with moments ended about 51 meV per atom below the ground state that is given, in a state of the electrons that the final runs didn't find again. So the crystal's energy is probably too high by about that, and the differences between its magnetic orders are in doubt.", "In its magnetic order, a distortion strains the crystal by up to 1.3% and shifts atoms by up to 0.07 Å, which is averaged out in the structure that is given."]}, "run_times": {"this_property": ["r²SCAN single point with electric field gradients (18 atoms, 224 k-points, spin-polarised): 2.5 min on 16 vCPUs (Intel Xeon).", "r²SCAN single point (18 atoms, 224 k-points, spin-polarised): 3.6 min on 16 vCPUs (Intel Xeon).", "Together these used 99 vCPU-minutes."]}}